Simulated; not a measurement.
{"formula": "Sc4Cu3In", "space_group": "R-3m", "property": "electric field gradients and quadrupole couplings", "method": {"name": "r²SCAN", "program": "dft", "known_error": "In our tests on 74 crystals, 83 quadrupole couplings of various elements lay typically 10% from the measured ones, and within 25% four times in five, though small ones can be far off."}, "notes": ["The gradients are for atoms at rest. Vzz is the tensor's principal value of largest size. A coupling is the size of eQVzz/h, for the isotope's tabulated quadrupole moment Q (Stone, IAEA, INDC(NDS)-0833, 2021). A site's number counts its element's sites in the structure's order.", "Spin–orbit coupling is left out, which can move the gradients at and beside In. In our tests it moved some heavy elements' by next to nothing, and Bi's in Bi₂Se₃ by over half."], "caution": "Some of these results are doubtful; see the notes after them.", "values": {"sites": {"Sc1": {"Vzz_1e21_V_per_m2": -0.16, "asymmetry": 0.0, "isotope": "45Sc", "quadrupole_coupling_size_MHz": 0.833, "highest_NQR_line_MHz": 0.179}, "Sc2": {"Vzz_1e21_V_per_m2": 0.01}, "Cu1": {"Vzz_1e21_V_per_m2": 2.22, "asymmetry": 0.0, "Vzz_axis": "along c (towards a neighbouring Sc)", "isotope": "63Cu", "quadrupole_coupling_size_MHz": 11.8, "highest_NQR_line_MHz": 5.9}, "Cu2": {"Vzz_1e21_V_per_m2": -0.07, "asymmetry": 0.0, "Vzz_axis": "along c (towards a neighbouring Sc)", "isotope": "63Cu", "quadrupole_coupling_size_MHz": 0.391, "highest_NQR_line_MHz": 0.196}, "In": {"Vzz_1e21_V_per_m2": -2.52, "asymmetry": 0.0, "isotope": "115In", "quadrupole_coupling_size_MHz": 47.0, "highest_NQR_line_MHz": 7.83}}}, "structure": {"cell": {"a": 4.703, "c": 22.98}, "sites": [["Sc", "6c", 0, 0, 0.1168], ["Sc", "6c", 0, 0, 0.3684], ["Cu", "3a", 0, 0, 0], ["Cu", "6c", 0, 0, 0.2459], ["In", "3b", 0, 0, 0.5]], "relaxed_in": "r²SCAN", "starting_structure": "a calculated one from the Alexandria database"}, "ground_state": {"method": "r²SCAN", "program": "dft", "energy_above_hull_meV_per_atom": 38, "magnetic_order": "none"}, "notes_on_the_results": {"notes": ["By Löwdin's projections, Cu1's d orbitals hold 9.67 electrons, and dxy + dx²−y² − (dxz + dyz)/2 − dz² is +0.01, with z along the axis of Vzz; Cu2's d orbitals hold 9.69 electrons, and dxy + dx²−y² − (dxz + dyz)/2 − dz² is 0.00, with z along the axis of Vzz. These counts move charge from anions to cations, so they compare only between sites with like neighbours, and to about 0.03 electron. A positive imbalance makes Vzz more positive, but uneven p orbitals, which aren't counted, often outweigh it.", "At Sc1, Sc2 and In, a coarser mesh of k-points may change the gradient by up to a quarter, or by 0.04 × 10²¹ V/m² where it is small.", "At Sc2 the asymmetry comes out as 0.00, and 45Sc's coupling and highest NQR line as 0.046 and 0.01 MHz. Only Vzz is given as a value, and it shows only that the gradient is near zero, since in a metal so small a one may be mostly the k-mesh's noise."]}, "run_times": {"this_property": ["r²SCAN single point with electric field gradients, 2 runs (8 atoms): 10 s (1,372 k-points) and 15 s (2,916 k-points) on 16 vCPUs (Intel Xeon).", "r²SCAN single point (8 atoms, 784 k-points): 39 s on 4 vCPUs (Intel Xeon).", "Together these used 9.3 vCPU-minutes."]}}